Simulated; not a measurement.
{"formula": "Mg3Ni2In4", "space_group": "C2/m", "property": "electric field gradients and quadrupole couplings", "method": {"name": "r²SCAN", "program": "our DFT code", "known_error": "In our tests on 74 crystals, 83 quadrupole couplings of various elements lay typically 10% from the measured ones, and within 25% four times in five, though small ones can be far off."}, "notes": ["The gradients are for atoms at rest. Vzz is the tensor's principal value of largest size. A coupling is the size of eQVzz/h, for the isotope's tabulated quadrupole moment Q (Stone, IAEA, INDC(NDS)-0833, 2021). A site's number counts its element's sites in the structure's order.", "Spin–orbit coupling is left out, which can move the gradients at and beside In. In our tests it moved some heavy elements' by next to nothing, and Bi's in Bi₂Se₃ by over half.", "The gradient at Ni is less sure than the known error says. In our repeats of gradients over 0.3 × 10²¹ V/m² that passed our other checks, our DFT code's and VASP's sizes differed by over a quarter at 17 of 48 sites of Ni and 12 of 44 of Ir, against 4% of all others."], "caution": "Some of these results are doubtful; see the notes after them.", "structure": {"cell": {"a": 10.382, "b": 4.264, "c": 8.136, "beta": 89.76}, "sites": [["Mg", "2a", 0, 0, 0], ["Mg", "4i", 0.383, 0, 0.2987], ["Ni", "4i", 0.2611, 0, 0.5869], ["In", "4i", 0.0924, 0, 0.3577], ["In", "4i", 0.3095, 0, 0.8956]], "relaxed_in": "r²SCAN", "starting_structure": "a calculated one from the Alexandria database"}, "values": {"sites": {"Mg1": {"Vzz_1e21_V_per_m2": 0.87, "asymmetry": 0.92, "isotope": "25Mg", "quadrupole_coupling_size_MHz": 4.19, "highest_NQR_line_MHz": 1.12}, "Mg2": {"Vzz_1e21_V_per_m2": 1.35, "asymmetry": 0.21, "isotope": "25Mg", "quadrupole_coupling_size_MHz": 6.5, "highest_NQR_line_MHz": 1.93}, "Ni": {"Vzz_1e21_V_per_m2": -2.71, "asymmetry": 0.54, "isotope": "61Ni", "quadrupole_coupling_size_MHz": 10.6, "highest_NQR_line_MHz": 5.56}, "In1": {"Vzz_1e21_V_per_m2": 13.1, "asymmetry": 0.63, "Vzz_axis": "at 81° to its shortest bond (to Ni)", "isotope": "115In", "quadrupole_coupling_size_MHz": 245, "highest_NQR_line_MHz": 39.5}, "In2": {"Vzz_1e21_V_per_m2": -12.4, "asymmetry": 0.57, "Vzz_axis": "towards a neighbouring Ni", "isotope": "115In", "quadrupole_coupling_size_MHz": 232, "highest_NQR_line_MHz": 37.6}}}, "ground_state": {"method": "r²SCAN", "program": "our DFT code", "energy_above_hull_meV_per_atom": 77, "magnetic_order": "none"}, "notes_on_the_results": {"notes": ["By Löwdin's projections, In1's p orbital along the axis of Vzz holds 0.76 electrons, and the two across it 0.99 each on average; In2's p orbital along the axis of Vzz holds 0.99 electrons, and the two across it 0.82 each on average. These counts move charge from anions to cations, so they compare only between sites with like neighbours, and to about 0.03 electron. In our tests such counts followed large changes of a gradient, but not always those of about 10%.", "At Mg1, Mg2 and Ni, a coarser mesh of k-points may change the gradient by up to a quarter, or by 0.04 × 10²¹ V/m² where it is small.", "Where the asymmetry is near 1, Vzz's sign and axis say little."]}, "run_times": {"this_property": ["Our DFT code, r²SCAN single point with electric field gradients, 2 runs (9 atoms): 21 s (1,024 k-points) and 33 s (2,240 k-points) on 16 vCPUs (AMD EPYC).", "Our DFT code, r²SCAN single point (9 atoms, 480 k-points): 15 s on 16 vCPUs (AMD EPYC).", "Together these used 18 vCPU-minutes."]}}